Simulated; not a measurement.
{"formula": "Co3O4", "space_group": "Fd-3m", "property": "the phonon spectrum, its stability, and the vibrational entropy and zero-point energy", "method": {"name": "harmonic phonons, starting from the crystal as relaxed in r²SCAN+U (U = 2.3 eV on Co)", "program": "dft", "settings": {"functional": "PBEsol"}, "run_in": "PBEsol", "as_run": ["The crystal was first relaxed again in that method, from 9.44 to 9.07 Å³ per atom. Its largest moment there is 2.04 μB, where r²SCAN+U gave 2.45.", "The LO–TO splitting is from Born charges and ε∞ found by perturbation theory with PBEsol."], "by_quantity": ["standard entropy: PBEsol, harmonic, at 298 K, on the crystal relaxed again in that", "heat capacity: PBEsol, harmonic, at constant volume, at 298 K, on the crystal relaxed again in that", "highest phonon at Γ without LO–TO splitting: PBEsol, harmonic, on the crystal relaxed again in that"], "in_general": "Force constants come from frozen waves, after relaxing the crystal again if the functional is another, and the LO–TO splitting from Born charges. Anharmonicity is left out, so a structure that heat keeps stable can have imaginary modes. Soft modes depend strongly on the cell, and therefore on the functional. Nine in ten simple crystals' entropies lie within 6% of measured ones (76 tests; CRC Handbook; Robie and Hemingway, 1995). The DFT code gives the forces and Born charges. Our own scripts find the force constants and frequencies at the calculated wavevectors. phonopy interpolates between them, and the scripts sum over its modes."}, "values": {"has_no_imaginary_phonon_by_PBEsol": true, "lowest_optical_phonon_at_Γ_(negative_if_imaginary)_by_PBEsol_in_cm⁻¹": 181, "highest_phonon_at_Γ_without_the_LO_shift_by_PBEsol_in_cm⁻¹": 643, "lowest_phonon_among_the_waves_that_double_the_cell_(negative_if_imaginary)_by_PBEsol_in_cm⁻¹": 106, "most_imaginary_phonon_(negative_or_0_if_there_is_none)_by_PBEsol_in_cm⁻¹": 0, "top_of_the_phonon_spectrum_by_PBEsol_in_cm⁻¹": 643, "mean_phonon_frequency_by_PBEsol_in_cm⁻¹": 411, "ratio_of_the_lowest_phonon_gap's_upper_edge_to_its_lower_(1_if_there_is_no_gap)_by_PBEsol": 1.02, "zero-point_energy_by_PBEsol_in_meV_per_atom": 76.5, "vibrational_entropy_at_298_K_by_PBEsol_in_J/(K·mol_of_atoms)": 14.6, "harmonic_heat_capacity_at_298_K_by_PBEsol_in_J/(K·mol_of_atoms)": 17.8}, "structure": {"origin_choice": 2, "cell": {"a": 8.084}, "sites": [["Co", "8a", 0.125, 0.125, 0.125], ["Co", "16d", 0.5, 0.5, 0.5], ["O", "32e", 0.2639, 0.2639, 0.2639]], "relaxed_in": "r²SCAN+U (U = 2.3 eV on Co)", "starting_structure": "a measured one from the Crystallography Open Database"}, "notes_on_the_results": {"notes": ["Harmonic phonons with PBEsol, by frozen waves at 4 distinct wavevectors, interpolated by phonopy from a superlattice that is at least 11 Å across. The crystal was first relaxed again in that method, from 9.44 to 9.07 Å³ per atom. Its largest moment there is 2.04 μB, where r²SCAN+U gave 2.45. With its moments it has less symmetry than is printed, which can split modes. The LO–TO splitting is from Born charges and ε∞ found by perturbation theory with PBEsol.", "Structure in PBEsol: {\"group\": \"Fd-3m\", \"origin\": 2, \"cell\": {\"a\": 7.979}, \"sites\": [[\"Co\", \"8a\", 0.125, 0.125, 0.125], [\"Co\", \"16d\", 0.5, 0.5, 0.5], [\"O\", \"32e\", 0.2624, 0.2624, 0.2624]]} Neighbours: Co1 has 4 O at 1.90 Å [CoO₄ tetrahedron]. Co2 has 6 O at 1.90 Å [CoO₆ octahedron, angles 84 to 96°]. O has 4 Co at 1.90 Å. The shortest Co–Co distance is 2.82 Å.", "Stability: no mode is imaginary at the wavevectors that were calculated, and the interpolation finds none between them, though it can miss a weak instability to a uniform strain.", "At Γ the optical modes are at 181 (×2), 191, 217 (×2), 222, 225, 227 (×2), 348 (×2), 370 (×2), 372, 433, 435 (×2), 455, 465 (×2), 499 (×2), 501, 506, 507 (×2), 527 (×2), 534 (×2), 542, 581 (×2), 581, 609 (×2), 610, 640 and 643 cm⁻¹. That is without the field of a longitudinal wave, which raises no mode above the highest. No mode elsewhere is higher.", "On the zone's boundary, where a wave doubles the cell, the lowest mode at each point is 106 cm⁻¹ at L and 133 cm⁻¹ at X. The softest has 76% of its kinetic energy on Co and 24% on O, and moves the atoms mostly across the wavevector.", "Branches, with each element's share of their kinetic energy: 40 from 0 to 622 cm⁻¹ (55% O, 45% Co); 2 from 631 to 643 cm⁻¹ (97% O). The gap between them is 9 cm⁻¹ wide, and the frequency of its upper edge is 1.02 times that of its lower edge.", "The mean frequency is 411 cm⁻¹. By element it is 293 for Co and 501 for O. At 298 K the root-mean-square displacement along one axis is 0.058 Å for Co and 0.065 Å for O.", "The zero-point energy is 76.5 meV per atom, and the vibrational free energy, with it, is 59 meV per atom at 298 K, −11 at 600 K and −159 at 1000 K. At 298 K the entropy is 14.6 and the heat capacity at constant volume 17.8 J/(K·mol of atoms), which is 71% of 3R. These leave out anharmonicity, thermal expansion and the spins' part.", "Dispersion: every mode's frequency in cm⁻¹ along three lines from Γ, in the reciprocal axes of the conventional cell, up to the wave that doubles the primitive cell. A point with * is interpolated. At ζ = 0 the modes have the field of a long wave along that line. The moments make some equivalent directions unlike. Each line is only one of those, and its indices don't say how it lies beside the spins' layers.", "Along (ζ, 0, 0), ζ = 0: 0 (×3), 181 (×2), 191, 216, 219, 225, 225, 227 (×2), 348 (×2), 370, 370, 372, 433, 435 (×2), 455, 465 (×2), 499 (×2), 501, 506, 507, 507, 527 (×2), 534, 539, 568, 581 (×2), 581, 609, 610, 611, 640, 643; ζ = 1/2*: 78, 80, 145, 177, 179, 187, 208, 213, 220, 241, 242, 244, 326, 333, 340, 341, 365, 420, 449, 451, 453, 469, 475, 493, 499, 502, 508, 515, 515, 516, 542, 543, 545, 576, 576, 578, 588, 602, 604, 610, 636, 639; ζ = 1: 133, 138, 160, 161, 199, 199, 202, 202, 265, 267, 278, 279, 286, 286, 291, 294, 376, 377, 471, 473, 474, 474, 485, 486, 489, 492, 499, 503, 539, 539, 545 (×2), 568, 568, 571, 571, 592, 596, 600, 600, 632, 632.", "Along (ζ, ζ, 0), ζ = 0: 0 (×3), 181 (×2), 191, 216, 222, 222, 225, 227 (×2), 348 (×2), 370, 370, 372, 433, 435 (×2), 455, 465 (×2), 499 (×2), 501, 506, 507, 507, 527 (×2), 534, 542, 565, 581 (×2), 581, 609, 610, 610, 640, 643; ζ = 1/2*: 104, 113, 156, 166, 192, 193, 209, 217, 226, 233, 244, 276, 284, 329, 336, 344, 345, 404, 454, 458, 465, 475, 480, 488, 496, 498, 500, 511, 528, 531, 537, 552, 555, 567, 576, 579, 588, 593, 602, 616, 633, 638; ζ = 1: 133, 138, 160, 161, 199, 199, 202, 202, 265, 267, 278, 279, 286, 286, 291, 294, 376, 377, 471, 473, 474, 474, 485, 486, 489, 492, 499, 503, 539, 539, 545 (×2), 568, 568, 571, 571, 592, 596, 600, 600, 632, 632.", "Along (ζ, ζ, ζ), ζ = 0: 0 (×3), 181 (×2), 191, 216, 220, 224, 225, 227 (×2), 348 (×2), 370, 370, 372, 433, 435 (×2), 455, 465 (×2), 499 (×2), 501, 506, 507, 507, 527 (×2), 534, 541, 566, 581 (×2), 581, 609, 610, 611, 640, 643; ζ = 1/4*: 63, 64, 131, 170, 177, 192, 213, 217, 220, 226, 244, 246, 329, 330, 345, 362, 363, 432, 443, 445, 448, 470, 471, 496, 498, 498, 508, 510, 519, 526, 526, 546, 550, 567, 579, 581, 583, 604, 605, 614, 637, 640; ζ = 1/2: 107, 110, 148, 150, 192, 207, 209, 213, 213, 253, 282, 287, 287, 288, 289, 360, 362, 417, 450, 452, 470, 479, 480, 483, 489, 491, 510, 512, 524, 525, 547, 547, 557, 560, 582, 582, 585, 597, 598, 618, 637, 637."]}, "run_times": {"this_calculation": ["PBEsol single point (28 atoms, 32 k-points, spin-polarised): 21 s on 4 vCPUs (Intel Xeon).", "PBEsol single point, 51 runs (spin-polarised): from 17 s (28 atoms, 196 k-points) to 33 min (56 atoms, 128 k-points) on 16 vCPUs, summing to 9.0 h.", "PBEsol relaxation (28 atoms, 108 k-points, spin-polarised, 6 steps): 54 s on 16 vCPUs (AMD EPYC).", "PBEsol single point with band energies, 3 runs (28 atoms, 196 k-points, spin-polarised): from 22 s (bands at 30 k-points) to 37 s (bands at 65 k-points) on 16 vCPUs (AMD EPYC), summing to 85 s.", "PBEsol DFPT permittivity and Born charges with their ground state, 2 runs (28 atoms, spin-polarised): 9.2 min (196 k-points, 256-point k-mesh for the field's response in a reduced basis) and 29 min (784 k-points) on 32 vCPUs.", "phonopy, phonon spectrum and thermal properties from given force constants (14 atoms): 9 s on 4 vCPUs (AMD EPYC).", "phonopy, phonon dispersion from given force constants (14 atoms): 2 s on 4 vCPUs (AMD EPYC).", "Together these used 164 vCPU-hours."]}}